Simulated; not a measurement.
{"formula": "ScAlIrO6", "space_group": "P-31c", "property": "relaxed structure and formation energy", "method": {"name": "r²SCAN", "program": "our DFT code", "known_error": "On oxides and halides in our tests, it missed measured formation enthalpies by 0.07 eV per atom and volumes by 1% on average. Its competing phases and elements may have used any of our builds. Put on one zero, their energies agreed within 0.13 meV per atom in nine of ten, but about one magnetic run in fifty ended in another state."}, "notes": ["A learned potential took the relaxation's first steps, and DFT finished it. No distortion of lower symmetry was looked for, except any that an order of spins or orbitals brings, so the crystal may be unstable against one.", "The values with spin–orbit coupling rest on a further run, with no atom moved and the spins started along c. All the others leave it out. In our tests on six compounds, our DFT code and VASP differed by 0.01 eV per atom on average in the coupling's effect on the formation energy.", "The hull is built from a list of measured and predicted phases of these elements, in the same method. Most of those were relaxed by a learned potential and then loosely by DFT, which in a few left the potential's cell as it was.", "In our tests the cohesive energies of 22 transition metals missed by 0.4 eV per atom on average, and a compound carries its elements' errors in proportion.", "Our list of phases has no other structure of this formula, so none was compared.", "Its gap is called direct or indirect in the zone of the magnetic cell, which is 4 times as large as the crystal's primitive cell and folds its bands.", "With spin–orbit coupling a gap in r²SCAN is usually too narrow, so it needn't be nearer the real one than the gap without.", "The magnetic orders were compared without spin–orbit coupling, which is strong on Ir, and can change which is lowest.", "r²SCAN can choose the wrong magnetic order, or give one to a crystal that really has none."], "caution": "Some of these results are doubtful; see the notes after them.", "structure": {"cell": {"a": 4.949, "c": 9.062}, "sites": [["Sc", "2b", 0, 0, 0], ["Al", "2c", "1/3", "2/3", 0.25], ["Ir", "2d", "2/3", "1/3", 0.25], ["O", "12i", 0.005, 0.3534, 0.1365]], "relaxed_in": "r²SCAN", "before_relaxation": {"source": "a calculated one from the Alexandria database", "space_group": "P-31c", "cell": {"a": 5.01, "c": 9.1}, "sites": [["Sc", "2b", 0, 0, 0], ["Al", "2c", "1/3", "2/3", 0.25], ["Ir", "2d", "2/3", "1/3", 0.25], ["O", "12i", 0.0063, 0.3518, 0.1367]]}}, "values": {"formation_energy_eV_per_atom": -2.27, "energy_above_hull_meV_per_atom": 56, "cohesive_energy_eV_per_atom": 5.8, "band_gap_eV": 0.66, "gap_is_direct": false, "least_direct_gap_eV": 0.69, "density_g_per_cm3": 6.22, "volume_Å3_per_atom": 10.68, "magnetic_order": "antiferromagnetic", "net_moment_μB_per_formula_unit": 0.0, "formation_energy_with_spin_orbit_eV_per_atom": -2.28, "band_gap_with_spin_orbit_eV": 0.51, "dimensions_of_bonding": 3, "is_polar": false, "nearest_neighbours_Å": {"Al–O": 1.89, "Ir–O": 1.92, "Sc–O": 2.13}, "neighbours": {"Sc": "6 O at 2.13 Å [ScO₆ octahedron]", "Al": "6 O at 1.89 Å [AlO₆ octahedron, angles 84 to 93°]", "Ir": "6 O at 1.92 Å [IrO₆ octahedron, angles 82 to 94°]", "O": "1 Al at 1.89 Å, 1 Ir at 1.92 Å and 1 Sc at 2.13 Å"}, "shortest_distances_of_other_pairs_Å": {"Al–Ir": 2.86, "Sc–Al": 3.65, "Sc–Ir": 3.65}, "lowest_mixture_of_other_formulas": [{"formula": "AlIrO4", "space_group": "I4_1md", "share_of_atoms": 0.667, "formation_energy_eV_per_atom": -1.879, "structure_is_from": "Alexandria"}, {"formula": "Sc2O3", "space_group": "Ia-3", "share_of_atoms": 0.278, "formation_energy_eV_per_atom": -3.857, "structure_is_from": "the Materials Project"}, {"formula": "O2", "space_group": "C2/m", "share_of_atoms": 0.056, "formation_energy_eV_per_atom": -0.028, "structure_is_from": "the Materials Project"}], "energy_above_that_mixture_meV_per_atom": 56}, "notes_on_the_results": {"notes": ["Through its 6 O, Sc shares corners with 6 Al and 6 Ir. Through its 6 O, Al shares edges with 3 Ir, and corners with 6 Sc. Through its 6 O, Ir shares edges with 3 Al, and corners with 6 Sc.", "The formation energy is relative to hcp Sc (ferromagnetic in r²SCAN, unlike the real metal; the moments lower that metal by about 40 meV per Sc atom), fcc Al, fcc Ir and O₂ molecules.", "The magnetic order is undecided, since the states that were compared may fill their orbitals differently.", "Its band edges weren't searched for again with spin–orbit coupling, so its gap with that may be too wide.", "Without a U, the gap in r²SCAN of a compound with moments on an open d shell can be several times too narrow."]}, "run_times": {"relaxation_and_ground_state": ["The learned potential PET-MAD, first guess at the structure, which DFT may not use (18 atoms): 12 s on 4 vCPUs (Intel Xeon).", "Our DFT code, r²SCAN single point, 2 runs (18 atoms): 10 s (75 k-points, spin-polarised) and 11 s (196 k-points, light settings) on 4 vCPUs (AMD EPYC).", "Our DFT code, r²SCAN single point, 12 runs (spin-polarised): from 6 s (18 atoms, 196 k-points, light settings) to 90 s (72 atoms, 64 k-points) on 16 vCPUs (AMD EPYC), summing to 5.7 min.", "Our DFT code, r²SCAN relaxation, 3 runs (spin-polarised): from 16 s (18 atoms, 256 k-points, 5 steps) to 91 s (72 atoms, 36 k-points, 6 steps) on 16 vCPUs (AMD EPYC), summing to 2.1 min.", "Our DFT code, r²SCAN single point with band energies, 4 runs (72 atoms, spin-polarised): from 53 s (3×3×3 k-mesh, bands at 15 k-points) to 3.4 min (64 k-points, bands at 85 k-points) on 16 vCPUs (AMD EPYC), summing to 9.3 min.", "Our DFT code, r²SCAN+SOC single point with band energies (72 atoms, 3×3×3 k-mesh, bands at 15 k-points): 3.1 min on 16 vCPUs (AMD EPYC).", "Together these used 5.4 vCPU-hours."]}}